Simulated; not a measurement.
{"formula": "Ba2MnHfSe5", "space_group": "Cmc2_1", "property": "electric field gradients and quadrupole couplings", "method": {"name": "r²SCAN+rVV10", "program": "dft", "known_error": "In our tests on 74 crystals, none a known magnet or with a U, 83 quadrupole couplings lay typically 10% from the measured ones, but small ones can be far off, and in four salts with nearly degenerate d orbitals Fe's Mössbauer splittings were mostly 1.6 to 3 times too large."}, "notes": ["The gradients are for atoms at rest. Vzz is the tensor's principal value of largest size. A coupling is the size of eQVzz/h, for the isotope's tabulated quadrupole moment Q (Stone, IAEA, INDC(NDS)-0833, 2021). A site's number counts its element's sites in the structure's order.", "Spin–orbit coupling is left out, which can move the gradients at and beside Hf. In our tests it moved some heavy elements' by next to nothing, and Bi's in Bi₂Se₃ by over half.", "The gradients are those of the magnetic state, whose order, uneven filling of the orbitals or slight distortion can give a site a gradient or an asymmetry that the structure's symmetry forbids. Where it makes a site's atoms differ, the largest is given. An NQR line leaves out the hyperfine field of that order, which would split it.", "The remaining notes are on the crystal's structure and ground state.", "Without a U, the gap in r²SCAN+rVV10 of a compound with moments on an open d shell can be several times too narrow.", "r²SCAN+rVV10 can choose the wrong magnetic order, or give one to a crystal that really has none."], "caution": "Some of these results are doubtful; see the notes after them.", "values": {"sites": {"Ba1": {"Vzz_1e21_V_per_m2": -10.4, "asymmetry": 0.65, "isotope": "137Ba", "quadrupole_coupling_size_MHz": 59.5, "highest_NQR_line_MHz": 31.7}, "Ba2": {"Vzz_1e21_V_per_m2": 3.9, "asymmetry": 0.53, "isotope": "137Ba", "quadrupole_coupling_size_MHz": 22.2, "highest_NQR_line_MHz": 11.6}, "Mn": {"Vzz_1e21_V_per_m2": 5.07, "asymmetry": 0.49, "Vzz_axis": "towards a neighbouring Se", "isotope": "55Mn", "quadrupole_coupling_size_MHz": 40.5, "highest_NQR_line_MHz": 11.6}, "Hf": {"Vzz_1e21_V_per_m2": -19.2, "asymmetry": 0.41, "isotope": "177Hf", "quadrupole_coupling_size_MHz": 1567, "highest_NQR_line_MHz": 330}, "Se1": {"Vzz_1e21_V_per_m2": -1.72, "asymmetry": 0.2}, "Se2": {"Vzz_1e21_V_per_m2": -11.1, "asymmetry": 0.8}, "Se3": {"Vzz_1e21_V_per_m2": 6.62, "asymmetry": 0.43}, "Se4": {"Vzz_1e21_V_per_m2": -3.45, "asymmetry": 0.41}, "Se5": {"Vzz_1e21_V_per_m2": 6.79, "asymmetry": 0.57}}}, "structure": {"cell": {"a": 4.145, "b": 18.507, "c": 13.122}, "sites": [["Ba", "4a", 0, 0.1116, 0], ["Ba", "4a", 0, 0.1272, 0.3743], ["Mn", "4a", 0, 0.4386, 0.2429], ["Hf", "4a", 0, 0.2077, 0.6676], ["Se", "4a", 0, 0.0624, 0.6364], ["Se", "4a", 0, 0.2866, 0.0337], ["Se", "4a", 0, 0.3052, 0.3081], ["Se", "4a", 0, 0.3475, 0.6835], ["Se", "4a", 0, 0.5006, 0.4074]], "relaxed_in": "r²SCAN+rVV10", "starting_structure": "a calculated one from the Alexandria database"}, "ground_state": {"method": "r²SCAN+rVV10", "program": "dft", "energy_above_hull_meV_per_atom": 34, "magnetic_order": "antiferromagnetic"}, "notes_on_the_results": {"notes": ["By Löwdin's projections, Mn's d orbitals hold 5.39 electrons, and dxy + dx²−y² − (dxz + dyz)/2 − dz² is +0.07, with z along the axis of Vzz. These counts move charge from anions to cations, so they compare only between sites with like neighbours, and to about 0.03 electron. A positive imbalance makes Vzz more positive, but uneven p orbitals, which aren't counted, often outweigh it.", "Where the asymmetry is near 1, Vzz's sign and axis say little."]}, "run_times": {"this_property": ["r²SCAN+rVV10 single point with electric field gradients (36 atoms, 40 k-points, spin-polarised): 2.6 min on 16 vCPUs (AMD EPYC).", "r²SCAN+rVV10 single point (36 atoms, 40 k-points, spin-polarised): 3.7 min on 16 vCPUs (AMD EPYC).", "Together these used 1.7 vCPU-hours."]}}